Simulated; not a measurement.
{"formula": "La2Pt2Te", "space_group": "I4/mmm", "property": "plasma frequency and Fermi velocity", "method": {"name": "r²SCAN+rVV10", "program": "The DFT code and BoltzTraP2 26.3.1", "known_error": "In our tests on 28 metals, its plasma frequencies missed the measured ones by 13% in the median and were mostly too high, most of all in the magnets Fe and FeSn, at 1.7 and 2.6 times the measured."}, "notes": ["BoltzTraP2 interpolated the bands from 2397 irreducible k-points. The sums over the Fermi surface are at 300 K, without spin–orbit coupling. The plasma frequency is Drude's, unscreened. All electrons are taken to have one mean free path λ, which isn't calculated. Correlations that make electrons heavier are left out."], "values": {"plasma_frequency_eV": 2.74, "rms_fermi_velocity_1e5_m_per_s": 3.88, "resistivity_times_mean_free_path_1e-16_ohm_m2": 28.8, "lowest_plasma_frequency_eV": 1.96, "highest_plasma_frequency_eV": 3.05, "resistivity_times_mean_free_path_along_best_axis_1e-16_ohm_m2": 23.8, "resistivity_times_mean_free_path_along_worst_axis_1e-16_ohm_m2": 49.6}, "structure": {"cell": {"a": 4.018, "c": 16.318}, "sites": [["La", "4e", 0, 0, 0.3788], ["Pt", "4d", 0, 0.5, 0.25], ["Te", "2a", 0, 0, 0]], "relaxed_in": "r²SCAN+rVV10", "starting_structure": "a calculated one from the Alexandria database"}, "ground_state": {"method": "r²SCAN+rVV10", "program": "dft", "energy_above_hull_meV_per_atom": 116, "magnetic_order": "none"}, "notes_on_the_results": {"notes": ["The plasma frequency is 3.05 eV in the ab plane and 1.96 along c, with a root mean square of 2.74. On their own k-mesh, these sums have 0.50 states per eV and atom at the Fermi level.", "The resistivity times λ is 23.8 × 10⁻¹⁶ Ω m² in the ab plane and 49.6 along c, with a harmonic mean of 28.8."]}, "run_times": {"this_property": ["r²SCAN+rVV10 single point with band energies, 2 runs (5 atoms, 400 k-points): 17 s (bands at 60 k-points) and 24 s (bands at 157 k-points) on 4 vCPUs (Intel Xeon).", "r²SCAN+rVV10 single point with band energies, 8 runs (5 atoms, 400 k-points): from 8 s (bands at 320 k-points) to 18 s (bands at 1,199 k-points) on 16 vCPUs (Intel Xeon), summing to 1.7 min.", "BoltzTraP2, band interpolation and Boltzmann transport, 5 runs (5 atoms, 4 bands): from 5 s (60 irreducible k-points) to 62 s (2,397 irreducible k-points) on 4 vCPUs (AMD EPYC), summing to 88 s.", "Together these used 36 vCPU-minutes."]}}